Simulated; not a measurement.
{"formula": "YbMn2As2", "space_group": "P-3m1", "property": "magnetic ground state among collinear orders", "method": {"name": "r²SCAN", "program": "dft", "known_error": "On metals of V to Ni other than oxides and halides in our tests, it told rightly whether a magnet has a net moment or is an antiferromagnet in 82 of 96, made strong magnets' net moments 14% too large on average, and gave moments to 13 of 22 that have no magnetic order."}, "notes": ["The moments are spins alone, and a site's is that within a sphere whose radius is about 0.4 of its atom's shortest bond.", "The values with spin–orbit coupling rest on a further run, with no atom moved and the spins started along c. All the others leave it out.", "r²SCAN binds trivalent Yb too weakly, by about 0.6 eV for each Yb atom beyond its usual error, and divalent YbCl₂ by 0.4, in our tests against measurement.", "r²SCAN can give a metal moments that are too large, or that the real one lacks, and can choose the wrong order.", "r²SCAN's large moments on Mn made several metals' volumes over 5% too large in our tests."], "caution": "Some of these results are doubtful; see the notes after them.", "structure": {"cell": {"a": 4.192, "c": 6.803}, "sites": [["Yb", "1a", 0, 0, 0], ["Mn", "2d", "1/3", "2/3", 0.3773], ["As", "2d", "1/3", "2/3", 0.748]], "relaxed_in": "r²SCAN", "starting_structure": "a measured one from the Crystallography Open Database"}, "values": {"magnetic_order": "antiferromagnetic", "kind_of_order_is_decided_in_this_method": true, "net_moment_μB_per_formula_unit": 0.0, "site_moments_μB": {"Mn": [3.98, -3.98]}, "with_spin_orbit": {"sizes_of_spin_moments_μB": {"Mn": 3.97}}, "without_it_on_the_same_k_points": {"sizes_of_spin_moments_μB": {"Mn": 3.98}}, "list_of_orders": [{"order": "the ground state's order (spins opposed in all of the Mn–Mn pairs at 3.04 Å, all at 5.21 Å and all at 5.65 Å)", "energy_meV_per_magnetic_atom": -264}, {"order": "spins opposed in 2/3 of the Mn–Mn pairs at 3.04 Å, 1/3 at 5.21 Å and 1/3 at 5.65 Å", "energy_meV_per_magnetic_atom": -261}, {"order": "spins opposed in 2/3 of the Mn–Mn pairs at 3.04 Å, none at 5.21 Å and 1/3 at 5.65 Å", "energy_meV_per_magnetic_atom": -256}, {"order": "spins opposed in 2/3 of the Mn–Mn pairs at 3.04 Å, 1/3 at 5.21 Å and 2/3 at 5.65 Å", "energy_meV_per_magnetic_atom": -254}, {"order": "parallel spins", "energy_meV_per_magnetic_atom": 0}]}, "ground_state": {"method": "r²SCAN", "program": "dft", "energy_above_hull_meV_per_atom": 0}, "notes_on_the_results": {"notes": ["By their coarse meshes of k-points, the list's energies can be several meV off.", "Spins are opposed in all of the Mn–Mn pairs at 2.94 Å and in none at 4.19 Å. The spins form alternating (001) layers, 1.7 to 5.1 Å apart.", "This is the lowest state found from ten collinear starts. The list's distances and energies, per Mn, are from rougher runs with fewer k-points, on the structure relaxed from parallel spins. With the two compared states relaxed and with the full k-points, this state lies 303 meV per Mn below parallel spins. The list leaves out further states, from −246 up.", "r²SCAN puts ytterbium's filled 4f states too high, which often closes a gap. In that functional the crystal's electrons nearly fill whole bands, so the real one may well be a semiconductor.", "Spin–orbit coupling takes the ground state's density of states at the Fermi level from 0.16 to 0.91 per eV per atom. So large a change may come from a sharp peak, and is then unreliable."]}}